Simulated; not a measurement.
{"formula": "C6H5Cu2N5", "space_group": "P2_1/c", "property": "point defect", "of": {"defect": "H vacancy", "site": ["H", "4e", 0.1507, 0.1802, 0.4384]}, "method": {"name": "HSE06 supercell at one k-point, with the atoms held where r²SCAN+rVV10 left them after a search in PBEsol, and corrected for its size", "program": "VASP 6.6.1, with our DFT code for the band gap and the permittivities, and pydefect 0.10.1 for the correction"}, "notes": ["Only the nearest neighbours are listed, so longer bonds may be left out.", "The remaining notes are on the crystal's structure and ground state.", "The gap in r²SCAN+rVV10 is typically 20 to 30% too narrow, by our tests."], "caution": "Some of these results are doubtful; see the notes after them.", "structure": {"cell": {"a": 7.113, "b": 14.735, "c": 7.484, "beta": 92.36}, "sites": [["Cu", "4e", 0.0194, 0.0655, 0.0911], ["Cu", "4e", 0.4738, 0.0586, 0.6077], ["C", "4e", 0.0729, 0.7432, 0.9536], ["C", "4e", 0.1616, 0.0416, 0.8727], ["C", "4e", 0.1812, 0.6637, 0.935], ["C", "4e", 0.3242, 0.6731, 0.3616], ["C", "4e", 0.3388, 0.0466, 0.372], ["C", "4e", 0.4298, 0.7493, 0.8457], ["N", "4e", 0.1051, 0.239, 0.4923], ["N", "4e", 0.1456, 0.6749, 0.4137], ["N", "4e", 0.2089, 0.068, 0.2793], ["N", "4e", 0.2876, 0.0591, 0.7822], ["N", "4e", 0.3568, 0.6671, 0.8827], ["H", "4e", 0.1224, 0.5977, 0.9645], ["H", "4e", 0.1507, 0.1802, 0.4384], ["H", "4e", 0.1654, 0.2025, 0.9527], ["H", "4e", 0.382, 0.607, 0.3317], ["H", "4e", 0.4262, 0.2484, 0.1958]], "relaxed_in": "r²SCAN+rVV10", "starting_structure": "a measured one from the Crystallography Open Database"}, "values": {"host_band_gap_eV": 3.0, "stable_charges": [1, -1], "transition_levels": [{"charges": "+1/-1", "above_valence_band_eV": 1.6, "below_conduction_band_eV": 1.4}]}, "ground_state": {"method": "r²SCAN+rVV10", "program": "our DFT code", "energy_above_hull_meV_per_atom": 219, "magnetic_order": "none"}, "notes_on_the_results": {"notes": ["Charges from +3 to −1 were calculated, in a supercell of 144 atoms whose images lie 10.1 Å apart. There, at one mean-value k-point, away from Γ, VASP relaxed about 27 defect structures with PBEsol, and then, with r²SCAN+rVV10, the best at each charge that the defect held. A relaxation stops, often at its first step in the second functional, once it is predicted to gain under 4 meV more in the first or 8 meV in the second, and that gain is counted. One that runs out of steps may have up to 50 meV left. The size correction (after Kumagai and Oba) uses a static permittivity of 3.9 to 5.3 by axis. Of three sites it is on the one that is lowest at a charge of +1, by 0.28 and 0.33 eV in PBEsol. Its other charges were started only there, and on another site its levels may differ. Of the five sites that H has, only three were calculated.", "VASP then ran HSE06 on three of the defect's structures and on the perfect cell, with the atoms held. Those are the states that were stable in r²SCAN or might become so, and the hybrid hasn't tested any other charge. The valence-band top is the perfect cell's highest level, moved by r²SCAN's step from its k-point to the true top, and the gap of 3.0 eV is HSE06's by our DFT code.", "As the Fermi level rises through the gap, the defect's charge goes from +1 to −1. (+1/−1) lies 1.60 eV above the valence-band top and 1.40 eV below the conduction-band bottom. It takes more than one electron at once (negative U), and there the charge 0 lies 0.45 eV higher.", "Counting from the valence-band top, the study from r²SCAN+rVV10's energies, in the same gap, has (+1/−1) at 1.39 eV.", "At a charge of +1, one C atom nearby moves 2.2 Å, into the empty site, and then has 2 N at 1.18 to 1.32 Å. At a charge of −1, its nearest N (at first 1.01 Å away) moves about 0.05 Å outwards.", "At a charge of +1, HSE06 leaves a force of 1.9 eV/Å, net of any in the perfect cell, on an atom, so that state might gain up to some tenths of an eV by relaxing.", "HSE06 often makes so wide a gap too narrow, by a few tenths of an eV or, in the widest, by over 2 eV, so levels may lie further from one edge or both than is given, and one just inside the true gap may be missed.", "At positive charges the search also started with the atom that has lost its H bonded to a neighbouring one. The sites were compared without such starts, which only the reported one had. Where that left a charge with several likely forms, r²SCAN+rVV10 relaxed each, and chose among them. A lower form that none of the starts leads to isn't ruled out.", "The remaining notes are on the crystal's structure and ground state.", "Its volume ends 7% smaller and its cell's c ends 7% shorter than in the measured structure from which it began."], "on_the_method": {"known_error": "This sort of defect wasn't checked systematically, but donors' levels deeper than 0.1 eV were 0.3 eV from measured ones on average, and anion vacancies' 0.5 eV."}}, "run_times": {"this_property": ["Our DFT code, r²SCAN single point, 2 runs (72 atoms): 12 s (12 k-points) and 21 s (48 k-points) on 16 vCPUs (AMD EPYC).", "Our DFT code, r²SCAN single point with band energies, 4 runs (72 atoms): from 20 s (12 k-points, bands at 29 k-points) to 31 s (12 k-points, bands at 40 k-points) on 16 vCPUs, summing to 1.8 min.", "Our DFT code, HSE06 single point with band energies (72 atoms, 12 k-points, bands at 2 k-points): 4.9 min on 32 vCPUs (Intel Xeon).", "Our DFT code, r²SCAN DFPT Γ-point phonons, permittivity and Born charges with their ground state (72 atoms, 24 k-points, further k-points of its own for the field's response): 14 min on 16 vCPUs (Intel Xeon).", "pydefect, finite-size charge corrections, 26 runs: 2 to 7 s each on 4 vCPUs, summing to 83 s.", "Its runs, timed or not, include those on the perfect crystal, and the semilocal search for the defect's structures."]}}